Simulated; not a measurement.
{"series": "On surfaces of HfO₂ that end in a halide, a metal atom takes 2 acac in exchange for the surface's halide", "what_changes": "the face or the site", "about": "These values are gathered from the members' own records, and the series may have further members that aren't given here. A pair of members is compared in the methods that have both. The methods disagree on it if two put it in opposite orders, each by more than any stated margin, and it's otherwise too close to tell if one is within that margin. Signs are counted likewise. A percentage is null where the mean size is within the margin. Agreement between methods doesn't show that they're right.", "quantities": [{"quantity": "the energy to take up the last ligand from its acid, in eV", "methods_and_checks": ["A model of a step in thermal atomic layer etching. Materials and reagents are varied systematically, so this pair needn't be a known or workable etch. Each value is the energy of its equation's right side less the left, so a large positive one is a very unfavourable step. What isn't in square brackets is a gas. Each gas is the one written molecule, though some would condense or form dimers, as those of Al and Ga do strongly. Plane-wave PAW DFT, with no zero-point terms. Learned potentials proposed the structures, r²SCAN+rVV10 converged them, and any other method is a single point on those. RPBE has no dispersion term, so can put a state that dispersion binds, as it does a large adsorbed molecule, far too high. This sort missed our check against the temperatures at which chlorosilanes and TiCl₄ begin to etch fluoride powders, which tests only an order. Over 17 cases, the energy of an atom's whole removal from one flat face in r²SCAN+rVV10 put 28 of 38 like pairs (74%) in the measured order, where the mark was 75% and chance gives 50%. Those cases rest on seven slabs, and no other ligand or sort of surface was tested. With two or more ligands on the atom, one search alone can miss a far lower form. "], "members": [{"member": "amorphous HfO₂ with 6.7 F per nm²", "note": "[Hf with 1 acac] + Hacac → [Hf with 2 acac] + HF. It starts from a rebuilt surface, 0.21 eV below the prepared one in r²SCAN+rVV10, in which the Hf atom has 5 F and 1 O as neighbours. An O and an F beside that atom have traded sites. With 1 acac, 1 of the surface's own F has gone to a new site, and that state's energy includes this, on which the methods can differ much. acac is acetylacetonate. The whole face can rebuild to a lower form. Its own record lists a doubt.", "HSE06-D3(BJ)": -0.38, "rev-vdW-DF2": -0.23, "RPBE": 0.3, "ωB97M-V": -0.42}, {"member": "chlorinated monoclinic HfO₂(-111), with 9.2 Cl per nm²", "note": "[Hf with 1 acac] + Hacac → [Hf with 2 acac] + HCl. It starts from a rebuilt surface, 0.76 eV below the prepared one in r²SCAN+rVV10, in which the Hf atom has already come out onto the surface, 3.2 Å from its site, and has 5 Cl and 1 O as neighbours. Some O and Cl have also changed sites. With 2 acac, 1 of the surface's own O has changed site. That state's energy includes this, on which the methods can differ much. With 2 acac, the Hf atom has moved 2.2 Å from its place in the rebuilt surface. acac is acetylacetonate. Its own record lists a doubt.", "r²SCAN+rVV10": -0.21, "HSE06-D3(BJ)": -0.23, "rev-vdW-DF2": -0.1, "RPBE": 1.0, "ωB97M-V": -0.35}, {"member": "fluorinated monoclinic HfO₂(-111), with 18.3 F per nm²", "note": "[Hf with 1 acac] + Hacac → [Hf with 2 acac] + HF. It starts from a rebuilt surface, 1.19 eV below the prepared one in r²SCAN+rVV10, in which the Hf atom has already come out onto the surface, 6.3 Å from its site, and has 6 F as neighbours. An O and an F have also traded sites 8 Å from that atom, which gives 0.2 eV of that gain. With 1 acac, 1 of the surface's own O has changed site. That state's energy includes this, on which the methods can differ much. With 2 acac, 1 of the surface's own O has changed site. That state's energy includes this, on which the methods can differ much. acac is acetylacetonate. The whole face can rebuild to a lower form. Its own record lists a doubt.", "r²SCAN+rVV10": -0.6, "HSE06-D3(BJ)": -0.74, "rev-vdW-DF2": -0.44, "RPBE": 0.4, "ωB97M-V": -0.69}]}, {"quantity": "the energy for the atom to leave with its ligands, in eV", "methods_and_checks": ["A model of a step in thermal atomic layer etching. Materials and reagents are varied systematically, so this pair needn't be a known or workable etch. Each value is the energy of its equation's right side less the left, so a large positive one is a very unfavourable step. What isn't in square brackets is a gas. Each gas is the one written molecule, though some would condense or form dimers, as those of Al and Ga do strongly. Plane-wave PAW DFT, with no zero-point terms. Learned potentials proposed the structures, r²SCAN+rVV10 converged them, and any other method is a single point on those. RPBE has no dispersion term, so can put a state that dispersion binds, as it does a large adsorbed molecule, far too high. This sort missed our check against the temperatures at which chlorosilanes and TiCl₄ begin to etch fluoride powders, which tests only an order. Over 17 cases, the energy of an atom's whole removal from one flat face in r²SCAN+rVV10 put 28 of 38 like pairs (74%) in the measured order, where the mark was 75% and chance gives 50%. Those cases rest on seven slabs, and no other ligand or sort of surface was tested. With two or more ligands on the atom, one search alone can miss a far lower form. "], "members": [{"member": "amorphous HfO₂ with 6.7 F per nm²", "note": "[Hf with 2 acac] → [vacancy] + HfF₂(acac)₂. It starts from a rebuilt surface, 0.21 eV below the prepared one in r²SCAN+rVV10, in which the Hf atom has 5 F and 1 O as neighbours. An O and an F beside that atom have traded sites. Around the vacancy, 1 of the surface's own O has changed site. That state's energy includes this, on which the methods can differ much. The whole face can rebuild to a lower form. Its own record lists a doubt.", "r²SCAN+rVV10": 4.6, "HSE06-D3(BJ)": 4.49, "rev-vdW-DF2": 3.64, "RPBE": 0.61, "ωB97M-V": 4.88}, {"member": "chlorinated monoclinic HfO₂(-111), with 9.2 Cl per nm²", "note": "[Hf with 2 acac] → [vacancy] + HfCl₂(acac)₂. It starts from a rebuilt surface, 0.76 eV below the prepared one in r²SCAN+rVV10, in which the Hf atom has already come out onto the surface, 3.2 Å from its site, and has 5 Cl and 1 O as neighbours. Some O and Cl have also changed sites. With 2 acac, 1 of the surface's own O has changed site. That state's energy includes this, on which the methods can differ much. With 2 acac, the Hf atom has moved 2.2 Å from its place in the rebuilt surface. Around the vacancy, 1 of the surface's own O has changed site. That state's energy includes this, on which the methods can differ much. Its own record lists a doubt.", "r²SCAN+rVV10": 1.98, "HSE06-D3(BJ)": 2.32, "rev-vdW-DF2": 1.52, "RPBE": -1.36, "ωB97M-V": 2.32}, {"member": "fluorinated monoclinic HfO₂(-111), with 18.3 F per nm²", "note": "[Hf with 2 acac] → [vacancy] + HfF₂(acac)₂. It starts from a rebuilt surface, 1.19 eV below the prepared one in r²SCAN+rVV10, in which the Hf atom has already come out onto the surface, 6.3 Å from its site, and has 6 F as neighbours. An O and an F have also traded sites 8 Å from that atom, which gives 0.2 eV of that gain. With 2 acac, 1 of the surface's own O has changed site. That state's energy includes this, on which the methods can differ much. The whole face can rebuild to a lower form. Its own record lists a doubt.", "r²SCAN+rVV10": 3.89, "HSE06-D3(BJ)": 3.82, "rev-vdW-DF2": 3.0, "RPBE": 0.18, "ωB97M-V": 3.98}], "agreement": {"margin": 0.03, "all methods but RPBE": {"on_each_member's_sign": {"agree": 3, "disagree": 0}, "on_each_pair's_order": {"agree": 3, "disagree": 0}}, "all methods": {"on_each_member's_sign": {"agree": 2, "disagree": 1}, "on_each_pair's_order": {"agree": 3, "disagree": 0}}, "HSE06-D3(BJ) against r²SCAN+rVV10": {"on_each_member's_sign": {"agree": 3, "disagree": 0}, "on_each_pair's_order": {"agree": 3, "disagree": 0}, "mean_difference": 0.0533, "mean_absolute_difference_as_percent_of_the_mean_size": 5.0, "mean_absolute_difference_in_changes_between_members_as_percent_of_their_mean_size": 17.2}, "rev-vdW-DF2 against r²SCAN+rVV10": {"on_each_member's_sign": {"agree": 3, "disagree": 0}, "on_each_pair's_order": {"agree": 3, "disagree": 0}, "mean_difference": -0.77, "mean_absolute_difference_as_percent_of_the_mean_size": 22.1, "mean_absolute_difference_in_changes_between_members_as_percent_of_their_mean_size": 19.1}, "ωB97M-V against r²SCAN+rVV10": {"on_each_member's_sign": {"agree": 3, "disagree": 0}, "on_each_pair's_order": {"agree": 3, "disagree": 0}, "mean_difference": 0.237, "mean_absolute_difference_as_percent_of_the_mean_size": 6.8, "mean_absolute_difference_in_changes_between_members_as_percent_of_their_mean_size": 9.5}, "RPBE against r²SCAN+rVV10": {"on_each_member's_sign": {"agree": 2, "disagree": 1}, "on_each_pair's_order": {"agree": 3, "disagree": 0}, "mean_difference": -3.68, "mean_absolute_difference_as_percent_of_the_mean_size": 105.4, "mean_absolute_difference_in_changes_between_members_as_percent_of_their_mean_size": 24.8}}}, {"quantity": "the energy of the whole removal from this site, in eV", "methods_and_checks": ["A model of a step in thermal atomic layer etching. Materials and reagents are varied systematically, so this pair needn't be a known or workable etch. Each value is the energy of its equation's right side less the left, so a large positive one is a very unfavourable step. What isn't in square brackets is a gas. Each gas is the one written molecule, though some would condense or form dimers, as those of Al and Ga do strongly. Plane-wave PAW DFT, with no zero-point terms. Learned potentials proposed the structures, r²SCAN+rVV10 converged them, and any other method is a single point on those. RPBE has no dispersion term, so can put a state that dispersion binds, as it does a large adsorbed molecule, far too high. This sort missed our check against the temperatures at which chlorosilanes and TiCl₄ begin to etch fluoride powders, which tests only an order. Over 17 cases, the energy of an atom's whole removal from one flat face in r²SCAN+rVV10 put 28 of 38 like pairs (74%) in the measured order, where the mark was 75% and chance gives 50%. Those cases rest on seven slabs, and no other ligand or sort of surface was tested. With two or more ligands on the atom, one search alone can miss a far lower form. "], "members": [{"member": "amorphous HfO₂ with 6.7 F per nm²", "note": "[surface] + 2 Hacac → [vacancy] + HfF₂(acac)₂ + 2 HF. It starts from a rebuilt surface, 0.21 eV below the prepared one in r²SCAN+rVV10, in which the Hf atom has 5 F and 1 O as neighbours. An O and an F beside that atom have traded sites. Around the vacancy, 1 of the surface's own O has changed site. That state's energy includes this, on which the methods can differ much. The whole face can rebuild to a lower form. Its own record lists a doubt.", "r²SCAN+rVV10": 3.95, "HSE06-D3(BJ)": 3.71, "rev-vdW-DF2": 3.28, "RPBE": 2.15, "ωB97M-V": 3.9}, {"member": "chlorinated monoclinic HfO₂(-111), with 9.2 Cl per nm²", "note": "[surface] + 2 Hacac → [vacancy] + HfCl₂(acac)₂ + 2 HCl. It starts from a rebuilt surface, 0.76 eV below the prepared one in r²SCAN+rVV10, in which the Hf atom has already come out onto the surface, 3.2 Å from its site, and has 5 Cl and 1 O as neighbours. Some O and Cl have also changed sites. Around the vacancy, 1 of the surface's own O has changed site. That state's energy includes this, on which the methods can differ much. Its own record lists a doubt.", "r²SCAN+rVV10": 1.28, "HSE06-D3(BJ)": 1.68, "rev-vdW-DF2": 1.05, "ωB97M-V": 1.33}, {"member": "fluorinated monoclinic HfO₂(-111), with 18.3 F per nm²", "note": "[surface] + 2 Hacac → [vacancy] + HfF₂(acac)₂ + 2 HF. It starts from a rebuilt surface, 1.19 eV below the prepared one in r²SCAN+rVV10, in which the Hf atom has already come out onto the surface, 6.3 Å from its site, and has 6 F as neighbours. An O and an F have also traded sites 8 Å from that atom, which gives 0.2 eV of that gain. The whole face can rebuild to a lower form. Its own record lists a doubt.", "r²SCAN+rVV10": 2.2, "HSE06-D3(BJ)": 2.03, "rev-vdW-DF2": 1.84, "RPBE": 1.21, "ωB97M-V": 2.11}]}, {"quantity": "the energy to take up the last ligand from another reagent, in eV", "methods_and_checks": ["A model of a step in thermal atomic layer etching. Materials and reagents are varied systematically, so this pair needn't be a known or workable etch. Each value is the energy of its equation's right side less the left, so a large positive one is a very unfavourable step. What isn't in square brackets is a gas. Each gas is the one written molecule, though some would condense or form dimers, as those of Al and Ga do strongly. Plane-wave PAW DFT, with no zero-point terms. Learned potentials proposed the structures, r²SCAN+rVV10 converged them, and any other method is a single point on those. RPBE has no dispersion term, so can put a state that dispersion binds, as it does a large adsorbed molecule, far too high. This sort missed our check against the temperatures at which chlorosilanes and TiCl₄ begin to etch fluoride powders, which tests only an order. Over 17 cases, the energy of an atom's whole removal from one flat face in r²SCAN+rVV10 put 28 of 38 like pairs (74%) in the measured order, where the mark was 75% and chance gives 50%. Those cases rest on seven slabs, and no other ligand or sort of surface was tested. With two or more ligands on the atom, one search alone can miss a far lower form. "], "members": [{"member": "amorphous HfO₂ with 6.7 F per nm²", "note": "[Hf with 1 acac] + Sn(acac)₂ → [Hf with 2 acac] + SnF(acac). It starts from a rebuilt surface, 0.21 eV below the prepared one in r²SCAN+rVV10, in which the Hf atom has 5 F and 1 O as neighbours. An O and an F beside that atom have traded sites. With 1 acac, 1 of the surface's own F has gone to a new site, and that state's energy includes this, on which the methods can differ much. The whole face can rebuild to a lower form. Its own record lists a doubt.", "r²SCAN+rVV10": -0.45, "HSE06-D3(BJ)": -0.61, "rev-vdW-DF2": -0.49, "ωB97M-V": -0.57}, {"member": "fluorinated monoclinic HfO₂(-111), with 18.3 F per nm²", "note": "[Hf with 1 acac] + Sn(acac)₂ → [Hf with 2 acac] + SnF(acac). It starts from a rebuilt surface, 1.19 eV below the prepared one in r²SCAN+rVV10, in which the Hf atom has already come out onto the surface, 6.3 Å from its site, and has 6 F as neighbours. An O and an F have also traded sites 8 Å from that atom, which gives 0.2 eV of that gain. With 1 acac, 1 of the surface's own O has changed site. That state's energy includes this, on which the methods can differ much. With 2 acac, 1 of the surface's own O has changed site. That state's energy includes this, on which the methods can differ much. The whole face can rebuild to a lower form. Its own record lists a doubt.", "r²SCAN+rVV10": -0.83, "HSE06-D3(BJ)": -0.96, "rev-vdW-DF2": -0.7, "RPBE": -0.16, "ωB97M-V": -0.84}]}, {"quantity": "the energy of the whole removal from this site by that reagent, in eV", "methods_and_checks": ["A model of a step in thermal atomic layer etching. Materials and reagents are varied systematically, so this pair needn't be a known or workable etch. Each value is the energy of its equation's right side less the left, so a large positive one is a very unfavourable step. What isn't in square brackets is a gas. Each gas is the one written molecule, though some would condense or form dimers, as those of Al and Ga do strongly. Plane-wave PAW DFT, with no zero-point terms. Learned potentials proposed the structures, r²SCAN+rVV10 converged them, and any other method is a single point on those. RPBE has no dispersion term, so can put a state that dispersion binds, as it does a large adsorbed molecule, far too high. This sort missed our check against the temperatures at which chlorosilanes and TiCl₄ begin to etch fluoride powders, which tests only an order. Over 17 cases, the energy of an atom's whole removal from one flat face in r²SCAN+rVV10 put 28 of 38 like pairs (74%) in the measured order, where the mark was 75% and chance gives 50%. Those cases rest on seven slabs, and no other ligand or sort of surface was tested. With two or more ligands on the atom, one search alone can miss a far lower form. "], "members": [{"member": "amorphous HfO₂ with 6.7 F per nm²", "note": "[surface] + 2 Sn(acac)₂ → [vacancy] + HfF₂(acac)₂ + 2 SnF(acac). It starts from a rebuilt surface, 0.21 eV below the prepared one in r²SCAN+rVV10, in which the Hf atom has 5 F and 1 O as neighbours. An O and an F beside that atom have traded sites. Around the vacancy, 1 of the surface's own O has changed site. That state's energy includes this, on which the methods can differ much. The whole face can rebuild to a lower form. Its own record lists a doubt.", "r²SCAN+rVV10": 3.49, "HSE06-D3(BJ)": 3.26, "rev-vdW-DF2": 2.76, "RPBE": 1.02, "ωB97M-V": 3.61}, {"member": "fluorinated monoclinic HfO₂(-111), with 18.3 F per nm²", "note": "[surface] + 2 Sn(acac)₂ → [vacancy] + HfF₂(acac)₂ + 2 SnF(acac). It starts from a rebuilt surface, 1.19 eV below the prepared one in r²SCAN+rVV10, in which the Hf atom has already come out onto the surface, 6.3 Å from its site, and has 6 F as neighbours. An O and an F have also traded sites 8 Å from that atom, which gives 0.2 eV of that gain. The whole face can rebuild to a lower form. Its own record lists a doubt.", "r²SCAN+rVV10": 1.74, "HSE06-D3(BJ)": 1.58, "rev-vdW-DF2": 1.31, "RPBE": 0.07, "ωB97M-V": 1.81}], "agreement": {"margin": 0.03, "all methods but RPBE": {"on_each_member's_sign": {"agree": 2, "disagree": 0}, "on_each_pair's_order": {"agree": 1, "disagree": 0}}, "all methods": {"on_each_member's_sign": {"agree": 2, "disagree": 0}, "on_each_pair's_order": {"agree": 1, "disagree": 0}}, "HSE06-D3(BJ) against r²SCAN+rVV10": {"on_each_member's_sign": {"agree": 2, "disagree": 0}, "on_each_pair's_order": {"agree": 1, "disagree": 0}, "mean_difference": -0.195, "mean_absolute_difference_as_percent_of_the_mean_size": 7.5, "mean_absolute_difference_in_changes_between_members_as_percent_of_their_mean_size": 4.0}, "rev-vdW-DF2 against r²SCAN+rVV10": {"on_each_member's_sign": {"agree": 2, "disagree": 0}, "on_each_pair's_order": {"agree": 1, "disagree": 0}, "mean_difference": -0.58, "mean_absolute_difference_as_percent_of_the_mean_size": 22.2, "mean_absolute_difference_in_changes_between_members_as_percent_of_their_mean_size": 17.1}, "ωB97M-V against r²SCAN+rVV10": {"on_each_member's_sign": {"agree": 2, "disagree": 0}, "on_each_pair's_order": {"agree": 1, "disagree": 0}, "mean_difference": 0.095, "mean_absolute_difference_as_percent_of_the_mean_size": 3.6, "mean_absolute_difference_in_changes_between_members_as_percent_of_their_mean_size": 2.9}, "RPBE against r²SCAN+rVV10": {"on_each_member's_sign": {"agree": 2, "disagree": 0}, "on_each_pair's_order": {"agree": 1, "disagree": 0}, "mean_difference": -2.07, "mean_absolute_difference_as_percent_of_the_mean_size": 79.2, "mean_absolute_difference_in_changes_between_members_as_percent_of_their_mean_size": 45.7}}}]}